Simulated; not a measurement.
{"material": "amorphous Al₅₂Y₄₈ oxide", "family": "amorphous high-κ oxides", "design": {"base": "Al", "second": "Y", "second_percent": 48, "third": null, "third_percent": 0, "fourth": null, "fourth_percent": 0, "nitrogen": 0}, "nominal_atomic_percent": {"Al": 20.8, "O": 60.0, "Y": 19.2}, "method": "The learned potential PET-MAD-S 1.6 cooled 6 melts of about 100 atoms (starting temperature 3400 to 4000 K) at 75 to 87 K/ps, with its pressure corrected to DFT's, to 45% of their starting temperature, and then to 300 K in a few ps. r²SCAN+rVV10 then relaxed each glass's atoms and volume at 0 K. Springs kept the hot anions from pairing. So fast a quench leaves more disorder than a real glass has, and the composition may really crystallise or unmix. VASP then calculated the cells in r²SCAN+rVV10 at one k-point, without spin. A cell counts as relaxed if no force is over 0.15 eV/Å. A learned potential proposes how the ions follow a strain or a field, and directions in which it slides are pinned. That can leave one cell's modulus a fifth too high. The moduli are Voigt's averages, an upper bound. Neighbours are counted within 1.32 times the cation's usual distance to its three nearest anions, and their means are over the cations. The mean bond length averages each kind of bond's median. The formation energy is from the elements' crystals and molecules, whose runs had their own cutoff and k-meshes, with no correction. The electrons' responses are plain r²SCAN's. The spectrum is of independent electrons on a finer mesh, with the empty bands raised by HSE06's shift. Tauc's line is fitted where α is 30,000 to 200,000 per cm, and no gap is given where it ends well below the cells' lowest transitions. The index is at 633 nm, from ε∞ in a finite field, with that spectrum's dispersion.", "check_against_measurements": {"summary": "Against measurements on dense films and bulk glasses of oxides and oxynitrides, this method's mean error, and its root-mean-square error in a change, were: density 1% low and 5% (45 cases); Young's modulus 18% low and 21% (29 cases); index 1% high and 3% (34 cases); dielectric constant κ 3% low and 37% (76 cases); Tauc gap 13% low and 23% (31 cases, and 1 with no value). Over amorphous materials of all sorts, they were 1% high and 2% for 50 bond lengths, and 1% high and 13% for 53 coordination numbers. No formation energy or thermal conductivity was compared.", "properties": {"density": {"bar": "met", "least_change_taken_as_resolved": "12%"}, "Young's modulus": {"bar": "missed, with an error in a change of 21% (23% among films), against a bar of 11% and 64% for predicting no change", "least_change_taken_as_resolved": "26%"}, "refractive index": {"bar": "missed, with an error in a change of 4.1% among films, against a bar of 3.5% and 19% for predicting no change", "least_change_taken_as_resolved": "7%"}, "dielectric constant κ": {"bar": "missed, with an error in a change of 37% (45% among films), against a bar of 15% and 90% for predicting no change", "least_change_taken_as_resolved": "57%"}, "Tauc gap": {"bar": "missed, with an error in a change of 23%, against a bar of 9% and 39% for predicting no change", "least_change_taken_as_resolved": "26%"}, "mean bond length": {"bar": "missed, with an error in a change of 2.7% among films, against a bar of 2% and 22% for predicting no change", "least_change_taken_as_resolved": "4%"}, "mean coordination number": {"bar": "missed, with an error in a change of 13% (15% among films), against a bar of 10% and 69% for predicting no change", "least_change_taken_as_resolved": "17%"}}}, "density_g_per_cm3": {"mean": 4.214, "standard_error": 0.037, "cells": 6}, "youngs_modulus_gpa": {"mean": 125.922, "standard_error": 4.243, "cells": 6}, "refractive_index": {"mean": 1.837, "standard_error": 0.007, "cells": 4}, "static_dielectric_constant": {"mean": 13.375, "standard_error": 0.625, "cells": 4}, "tauc_gap_ev": {"mean": 5.682, "standard_error": 0.043, "cells": 4}, "mean_coordination": {"mean": 5.342, "standard_error": 0.045, "cells": 6}, "mean_bond_length_angstrom": {"mean": 2.09, "standard_error": 0.003, "cells": 6}, "formation_energy_ev_per_atom": {"mean": -3.54, "standard_error": 0.009, "cells": 6}, "reuss_lower_bound_on_youngs_modulus_gpa": 117.129, "neighbours": {"Al": {"O": {"number": 4.296, "median_distance_angstrom": 1.783}}, "O": {"Al": {"number": 1.492, "median_distance_angstrom": 1.783}, "Y": {"number": 2.069, "median_distance_angstrom": 2.311}}, "Y": {"O": {"number": 6.478, "median_distance_angstrom": 2.311}}}, "spectrum": {"note": "Near and below the gap it includes the defect states that so fast a quench leaves.", "photon_energy_ev": [4.7, 5.2, 5.7, 6.2, 6.7, 7.2, 7.7, 8.2, 8.7], "epsilon_2": [0.0, 0.003, 0.055, 0.2, 0.537, 1.206, 2.015, 2.817, 3.398]}, "notes_on_the_results": {"remarks": ["HSE06's highest filled and lowest empty levels at Γ, which may be a defect's, lie 5.04, 5.41, 5.53, 5.31 eV apart in the cells. It puts the six levels on each side of the gap 1.12 eV further apart, on average, than r²SCAN does.", "Tauc's line is fitted to the cells' mean r²SCAN spectrum of independent electrons, raised by that much, where α is 30,000 to 200,000 cm⁻¹. α first reaches 10,000 cm⁻¹ at 5.80 eV and 100,000 cm⁻¹ at 6.80 eV.", "The cells' own indices are 1.816, 1.847, 1.844, 1.839, and those cells' mean density is 4.247 g/cm³."]}, "run_times": ["melt and quench on the learned potential PET-MAD-S 1.6 (with VASP's single points, to correct its pressure), 6 runs (100 atoms): 2,817 to 8,930 s each on 4 vCPUs (AMD EPYC, Intel Xeon).", "r²SCAN+rVV10 relaxation in VASP, 6 runs (100 atoms): 352 to 1,334 s each on 16 vCPUs (AMD EPYC, Intel Xeon).", "r²SCAN response to a field in VASP, 4 runs (100 atoms): 1,137 to 1,888 s each on 16 vCPUs (AMD EPYC).", "r²SCAN+rVV10 force constants in VASP, 4 runs (100 atoms): 449 to 788 s each on 16 vCPUs (AMD EPYC, Intel Xeon).", "r²SCAN+rVV10 elastic constants in VASP, 6 runs (100 atoms): 726 to 1,577 s each on 16 vCPUs (AMD EPYC, Intel Xeon).", "HSE06 levels in VASP, 4 runs (100 atoms): 194 to 300 s each on 16 vCPUs (AMD EPYC).", "r²SCAN optical spectrum in VASP, 4 runs (100 atoms): 427 to 1,645 s each on 16 vCPUs (AMD EPYC, Intel Xeon)."]}